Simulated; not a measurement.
{"material": "amorphous Pr₀.₉Ti₀.₁O₀.₉₄N₀.₄ on 4H-SiC", "family": "amorphous insulators on GaN and silicon carbide", "design": {"channel": "4H-SiC", "host": "Pr", "guest": "Ti", "share": 0.1, "nitrogen": 0.3}, "what": "one cell of amorphous Pr₀.₉Ti₀.₁O₀.₉₄N₀.₄", "formula": "Pr36Ti4N16O38", "method": "Quenched from the melt with the learned potential PET-MAD, which also gave the vibrations, and relaxed with its cell in r²SCAN (our DFT code). The gap with vibrations is from one snapshot, so its difference from the gap at rest is noisy. A gap is at Γ. It passes over one filled level for every 20 anions, and up to as many empty ones that are spread over fewer than ten atoms. The optical permittivity is from r²SCAN in VASP.", "check_against_measurements": {"summary": "Barriers for holes were compared with 18 photoemission values from three groups, mostly of simple oxides on GaN. A change of insulator within one group's values was 0.63 eV off, against 1.03 eV for predicting no change, but among the metal oxides alone it was hardly better than predicting no change. Barriers for electrons failed the same check (1.6 eV off, no better than no change), and oxynitrides, the interface's own dipole and the other properties are unchecked.", "properties": {"barrier for holes": {"bar": "missed, with an error in a change of 0.63 eV, where 0.5 was allowed and predicting no change gives 1.03", "least_change_taken_as_resolved": "0.65 eV"}}, "failed": {"barrier for electrons": "an error in a change of 1.63 eV, against a bar of 0.50 and 1.60 for predicting no change"}}, "known_limit": "Against 12 measured cases on GaN and SiC, ten of this method's conduction edges were within about 0.8 eV, as often high as low. MgO's was about 3 eV too low, and that of an oxide of Al and Ti 1.5 eV too high. So a change in the barrier for electrons between insulators was no better than predicting none. Where our DFT code holds a lanthanide's 4f shell in the core, it uses pslibrary's PAW files with an added f projector. That projector was set by agreement with VASP, so a repeat in VASP isn't wholly independent.", "caveats": ["The learned potential treated Pr as La. DFT has Pr with its 4f shell in the core, so the edges leave out any 4f levels.", "By our own rule, a cell is partly crystallised if its cations' strongest Bragg peak is over half a perfect crystal's. Glassy ones have 0.15 to 0.4 of it, and some lie between.", "The hybrid's gaps of these glasses can miss those of real films by about 2 eV either way. Silica's is 9.9 eV against a measured 8.9 (Afanas'ev and Stesmans, 2000), and MgO's barriers on GaN are 2.3 eV for holes and 0.1 for electrons, against a measured 1.2 and 2.8 (Supardan and colleagues, 2019)."], "quench_ps": 13.8, "partly_crystallised": false, "density_g_cm3": 5.752, "optical_permittivity_zz": 4.882, "gap_ev": {"r2scan": 2.087, "hse06": 2.793, "dielectric_dependent_pbe0": 3.198, "dielectric_dependent_pbe0_with_vibrations": 2.993}, "cations": {"Pr": {"anions_around": 5.611, "median_bond_angstrom": 2.443}, "Ti": {"anions_around": 4.25, "median_bond_angstrom": 1.902}}, "largest_force_left_ev_angstrom": 0.04, "structure_from_learned_potential": {"lattice_angstrom": [[12.107, 0.0, 0.0], [0.0, 12.107, 0.0], [0.0, 0.0, 12.107]], "sites_fractional": [["O", 0.5035, 0.5614, 0.6234], ["Pr", 0.295, 0.9322, 0.399], ["Pr", 0.4824, 0.8178, 0.0212], ["Ti", 0.8721, 0.0771, 0.1718], ["Pr", 0.2843, 0.1376, 0.606], ["Ti", 0.2546, 0.9084, 0.1185], ["N", 0.9134, 0.2216, 0.1696], ["O", 0.721, 0.6059, 0.7976], ["Pr", 0.0511, 0.1309, 0.3921], ["O", 0.9202, 0.7833, 0.9341], ["Pr", 0.1181, 0.7676, 0.5449], ["Pr", 0.8202, 0.936, 0.4743], ["Pr", 0.5464, 0.6885, 0.762], ["N", 0.7373, 0.3485, 0.9144], ["N", 0.6472, 0.5031, 0.1599], ["Pr", 0.8839, 0.2019, 0.937], ["O", 0.5975, 0.816, 0.6177], ["Pr", 0.2228, 0.3956, 0.4222], ["Pr", 0.4098, 0.4034, 0.6869], ["O", 0.0678, 0.2681, 0.9387], ["O", 0.0047, 0.5729, 0.8254], ["N", 0.3457, 0.53, 0.3473], ["N", 0.066, 0.8325, 0.7323], ["Ti", 0.5333, 0.9199, 0.5252], ["Pr", 0.6736, 0.4675, 0.5197], ["N", 0.5837, 0.5787, 0.3882], ["Pr", 0.5829, 0.2524, 0.8322], ["Pr", 0.7991, 0.3791, 0.2106], ["Pr", 0.8869, 0.7506, 0.757], ["N", 0.4206, 0.0986, 0.3501], ["O", 0.3327, 0.7726, 0.1363], ["Pr", 0.0946, 0.3562, 0.1221], ["O", 0.9415, 0.7578, 0.4494], ["Pr", 0.5609, 0.9804, 0.2605], ["Pr", 0.0232, 0.8399, 0.2609], ["O", 0.1324, 0.2602, 0.5496], ["Pr", 0.2899, 0.8704, 0.7463], ["N", 0.1939, 0.9857, 0.234], ["N", 0.6067, 0.3116, 0.6469], ["Pr", 0.0164, 0.0235, 0.6691], ["O", 0.2869, 0.2909, 0.0581], ["O", 0.3115, 0.7967, 0.5742], ["O", 0.2632, 0.6717, 0.8095], ["O", 0.7225, 0.1225, 0.7984], ["Pr", 0.059, 0.3505, 0.6899], ["Pr", 0.6494, 0.9542, 0.758], ["O", 0.9449, 0.207, 0.7464], ["O", 0.6313, 0.3313, 0.3836], ["N", 0.1505, 0.0052, 0.5134], ["O", 0.723, 0.039, 0.1705], ["O", 0.3695, 0.2259, 0.769], ["Pr", 0.0581, 0.9195, 0.9375], ["O", 0.8117, 0.5081, 0.356], ["Pr", 0.5067, 0.4418, 0.2793], ["Pr", 0.3151, 0.5224, 0.9461], ["O", 0.4818, 0.8486, 0.3986], ["O", 0.4101, 0.9803, 0.1282], ["O", 0.6776, 0.8329, 0.8925], ["O", 0.4399, 0.0122, 0.6052], ["N", 0.1198, 0.5677, 0.6046], ["O", 0.188, 0.0595, 0.7599], ["O", 0.0905, 0.5023, 0.3286], ["O", 0.4829, 0.4212, 0.8754], ["Pr", 0.9616, 0.5483, 0.4562], ["Pr", 0.7086, 0.6557, 0.2637], ["O", 0.6221, 0.8105, 0.1576], ["Pr", 0.4315, 0.6607, 0.4687], ["Pr", 0.2388, 0.185, 0.9072], ["Pr", 0.2297, 0.6305, 0.232], ["N", 0.914, 0.0189, 0.0312], ["Pr", 0.6281, 0.5105, 0.9729], ["O", 0.1779, 0.2613, 0.2915], ["O", 0.9272, 0.4649, 0.0982], ["O", 0.4611, 0.8607, 0.8253], ["Pr", 0.313, 0.1517, 0.2011], ["O", 0.9255, 0.9984, 0.2996], ["O", 0.1162, 0.8142, 0.087], ["Pr", 0.5341, 0.195, 0.4791], ["O", 0.4811, 0.6413, 0.9488], ["O", 0.2335, 0.9889, 0.9857], ["N", 0.6392, 0.0133, 0.4725], ["Ti", 0.1457, 0.5871, 0.7527], ["N", 0.9062, 0.0948, 0.5199], ["Pr", 0.8364, 0.4616, 0.7926], ["N", 0.1696, 0.5354, 0.0695], ["N", 0.8776, 0.4121, 0.6055], ["Pr", 0.7969, 0.2173, 0.6236], ["O", 0.3715, 0.304, 0.5276], ["O", 0.827, 0.9115, 0.6751], ["Pr", 0.9982, 0.6254, 0.0347], ["O", 0.1777, 0.7719, 0.3576], ["O", 0.2163, 0.4485, 0.7855], ["Pr", 0.7811, 0.865, 0.0508], ["O", 0.8809, 0.7378, 0.1702]]}, "structure_after_r2scan": {"lattice_angstrom": [[12.048, -0.015, 0.303], [-0.015, 12.033, 0.377], [0.303, 0.377, 12.159]], "sites_fractional": [["O", 0.4956, 0.5611, 0.612], ["Pr", 0.2991, 0.9376, 0.4011], ["Pr", 0.4931, 0.8069, 0.0223], ["Ti", 0.8793, 0.0805, 0.1738], ["Pr", 0.279, 0.1374, 0.6097], ["Ti", 0.262, 0.9155, 0.1235], ["N", 0.9102, 0.2278, 0.1615], ["O", 0.7078, 0.6089, 0.8067], ["Pr", 0.0552, 0.1255, 0.3894], ["O", 0.9263, 0.7954, 0.9446], ["Pr", 0.119, 0.7662, 0.5487], ["Pr", 0.8209, 0.9395, 0.4798], ["Pr", 0.5212, 0.6689, 0.7611], ["N", 0.7371, 0.347, 0.8937], ["N", 0.6543, 0.4963, 0.1555], ["Pr", 0.8772, 0.2037, 0.9336], ["O", 0.5935, 0.8124, 0.6244], ["Pr", 0.222, 0.3782, 0.4027], ["Pr", 0.4019, 0.3981, 0.672], ["O", 0.0526, 0.2885, 0.9207], ["O", 0.0072, 0.5802, 0.8507], ["N", 0.3444, 0.5253, 0.3416], ["N", 0.0798, 0.8272, 0.7375], ["Ti", 0.5309, 0.9101, 0.5238], ["Pr", 0.6694, 0.4642, 0.5155], ["N", 0.5804, 0.5764, 0.3812], ["Pr", 0.5741, 0.2514, 0.8204], ["Pr", 0.7991, 0.3779, 0.2302], ["Pr", 0.9019, 0.7526, 0.775], ["N", 0.4244, 0.1143, 0.3284], ["O", 0.3381, 0.7782, 0.1452], ["Pr", 0.0841, 0.3554, 0.1081], ["O", 0.9456, 0.7651, 0.4554], ["Pr", 0.5599, 0.9798, 0.2525], ["Pr", 0.0298, 0.8425, 0.2695], ["O", 0.1327, 0.2622, 0.553], ["Pr", 0.2908, 0.8637, 0.7369], ["N", 0.1986, 0.9889, 0.24], ["N", 0.5953, 0.3027, 0.6356], ["Pr", 0.0134, 0.0212, 0.6682], ["O", 0.2848, 0.3039, 0.0341], ["O", 0.3132, 0.7921, 0.5701], ["O", 0.2798, 0.6587, 0.7968], ["O", 0.7084, 0.1147, 0.7942], ["Pr", 0.0556, 0.3499, 0.6925], ["Pr", 0.6502, 0.9389, 0.7634], ["O", 0.947, 0.1895, 0.749], ["O", 0.6419, 0.3293, 0.3807], ["N", 0.1534, 0.0074, 0.5162], ["O", 0.7304, 0.04, 0.1696], ["O", 0.3666, 0.2204, 0.7656], ["Pr", 0.0715, 0.9291, 0.9416], ["O", 0.8126, 0.5105, 0.3663], ["Pr", 0.5107, 0.4385, 0.2833], ["Pr", 0.315, 0.5031, 0.9465], ["O", 0.4828, 0.8482, 0.3974], ["O", 0.4184, 0.983, 0.1179], ["O", 0.6768, 0.8448, 0.9199], ["O", 0.4243, 0.0063, 0.5846], ["N", 0.0976, 0.5744, 0.6249], ["O", 0.1799, 0.052, 0.7703], ["O", 0.0915, 0.5076, 0.347], ["O", 0.4835, 0.4283, 0.8504], ["Pr", 0.9577, 0.5567, 0.4656], ["Pr", 0.7118, 0.6491, 0.2516], ["O", 0.6238, 0.8104, 0.1635], ["Pr", 0.4237, 0.6565, 0.455], ["Pr", 0.2258, 0.1935, 0.8983], ["Pr", 0.2291, 0.6306, 0.233], ["N", 0.9298, 0.0257, 0.0357], ["Pr", 0.6239, 0.4969, 0.9678], ["O", 0.1695, 0.261, 0.2712], ["O", 0.9263, 0.4751, 0.1139], ["O", 0.4607, 0.8497, 0.8261], ["Pr", 0.3133, 0.1533, 0.1808], ["O", 0.9319, 0.0015, 0.3045], ["O", 0.1264, 0.82, 0.0936], ["Pr", 0.5357, 0.1871, 0.4711], ["O", 0.4759, 0.6272, 0.9591], ["O", 0.2322, 0.0207, 0.0039], ["N", 0.6366, 0.0072, 0.4644], ["Ti", 0.1455, 0.5856, 0.7639], ["N", 0.9034, 0.1024, 0.5207], ["Pr", 0.8415, 0.4786, 0.7932], ["N", 0.1723, 0.538, 0.0756], ["N", 0.8748, 0.415, 0.6148], ["Pr", 0.7981, 0.2208, 0.6328], ["O", 0.3709, 0.2973, 0.5177], ["O", 0.8319, 0.9062, 0.6778], ["Pr", 0.0053, 0.6355, 0.0466], ["O", 0.1867, 0.7704, 0.3629], ["O", 0.2122, 0.4414, 0.7845], ["Pr", 0.7897, 0.8747, 0.061], ["O", 0.8893, 0.7453, 0.182]]}, "run_times": ["r²SCAN and HSE06 on the channel's crystal in our DFT code (8 atoms): 8 s on 16 vCPUs (Intel Xeon).", "melt, quench and vibrations of the glass with PET-MAD, 6 runs (94 atoms): 745 to 2,291 s each on 4 vCPUs (AMD EPYC, Intel Xeon).", "r²SCAN relaxation of the glass in our DFT code, 6 runs (94 atoms): 591 to 1,099 s each on 16 vCPUs (Intel Xeon).", "levels of the glass in our DFT code, once with HSE06 and twice with dielectric-dependent PBE0, 6 runs (94 atoms): 451 to 552 s each on 16 vCPUs (Intel Xeon).", "melt and quench of the insulator on the channel with PET-MAD, 10 runs (270 atoms): 620 to 3,597 s each on 16 vCPUs (AMD EPYC, Intel Xeon).", "r²SCAN relaxation of the stack in our DFT code, 10 runs (366 atoms): 353 to 1,117 s each on 16 vCPUs (AMD EPYC, Intel Xeon)."]}